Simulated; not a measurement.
{"material": "AuZn on GaAs(001)", "family": "metallic compounds on III–V and II–VI semiconductors", "design": {"semiconductor": "GaAs", "face": "(001)", "contact": "AuZn"}, "name": "AuZn on GaAs(001)", "semiconductor": "GaAs", "semiconductor_face": "(001)", "contact": "AuZn", "contact_structure": "relaxed from COD 1510322", "contact_space_group": "Pm-3m", "spin": "none, so any magnetic order is left out", "terminating_element": null, "segregated_element": null, "method": "Periodic cells of alternating semiconductor and contact, each with two interfaces and its own orientation of the contact, which takes the strain. The learned potential PET-MAD chose each cell's endings and arrangement. Our DFT code then relaxed all but the semiconductor's middle in r²SCAN (PAW, 480 eV). A barrier joins r²SCAN's Fermi level to the bulk's HSE06 band edges through the electrostatic potential in that middle, with spin–orbit coupling in the valence edge. It and the interface energy are means of the cell's two interfaces. The interface energy is against the bulk semiconductor and the strained contact, whose strain energy is the learned potential's, at the chemical potentials given, which are in the middle of any range that is left free, and against the pure element for any added atoms. That with no reservoir has each cell at the potentials that favour it least, of those that the two crystals allow. A relaxation has settled once its forces are under 0.12 eV/Å and the next step promises under 0.03 eV, or once they are under 0.35 eV/Å and two steps have gained under 0.03 eV.", "check_against_measurements": {"summary": "This method failed its comparison with measurements on such contacts. Against 47 published barriers of cleanly laid contacts on III–V crystals, nearly all pure metals and two on an antimony-covered face, it was 0.30 eV off (root mean square), and 0.19 eV too low on average. The difference between two contacts on one crystal was 0.22 eV off, which is worse than the 0.17 eV of predicting none, though the difference between two semiconductors under one metal did beat that. These compounds, the ordered alloys and interface energies are unchecked. So these values are this method's, and aren't known to be a real contact's.", "properties": {}}, "notes": ["arsenic's chemical potential is against its layers as r²SCAN relaxed them, which lie much further apart than in grey arsenic", "every interface is clean and at 0 K; the search lets the outer 3 to 4 Å of each crystal mix, which for a reactive metal can take up most or all of the contact, as that may be only 11 Å thick", "the search is short and can miss the lowest arrangement, and the barriers have no image lowering or band bending", "the k-mesh is shifted to leave out the zone's centre, so states at a band's very edge aren't sampled; a negative barrier means that the Fermi level lies in the band, and its size is rough", "VASP supplied the band edges' small steps from the k-mesh to the true extrema, and the spin–orbit shift"], "caution": "Some of these results are doubtful; see the notes after them.", "electron_barrier_eV": 1.0, "hole_barrier_eV": 0.23, "hse06_band_gap_eV": 1.23, "interface_energy_J_per_m2": 0.79, "interface_energy_with_no_reservoir_J_per_m2": 1.11, "values_are": "means over the cells", "cells_without_a_result": 0, "barrier_standard_error_eV": 0.08, "barrier_standard_error_is": "from the 0.14 eV by which such a contact's cells usually scatter", "chemical_potentials_against_the_elements_eV": {"Ga": -0.45, "As": -0.45, "Au": -0.22, "Zn": -0.22}, "cells": [{"contact_face": "(100)", "contact_strains_percent": [0.7, 0.7], "area_angstrom2": 80.4, "formula": "As45Au32Ga40Zn40", "electron_barrier_eV": 0.91, "hole_barrier_eV": 0.32, "interface_energy_J_per_m2": 0.81, "k_mesh": [4, 4, 1], "largest_force_eV_per_angstrom": 0.063, "relaxation_settled": true, "thickest_mixed_layer_angstrom": 0.0, "contact_atoms": 72, "contact_atoms_over_3.6_angstrom_from_the_semiconductors": 53, "structure_from_the_learned_potential": {"lattice_angstrom": [[4.01, 8.019, 0.0], [-8.019, 4.01, 0.0], [-0.138, 1.09, 39.253]], "species": ["Zn", "Zn", "Zn", "Zn", "Zn", "Zn", "Zn", "Zn", "Au", "Au", "Au", "Au", "Au", "Au", "Au", "Au", "Zn", "Zn", "Zn", "Zn", "Zn", "Zn", "Zn", "Zn", "As", "As", "As", "As", "As", "Ga", "Ga", "Ga", "Ga", "Ga", "As", "As", "As", "As", "As", "Ga", "Ga", "Ga", "Ga", "Ga", "As", "As", "As", "As", "As", "Ga", "Ga", "Ga", "Ga", "Ga", "As", "As", "As", "As", "As", "Ga", "Ga", "Ga", "Ga", "Ga", "As", "As", "As", "As", "As", "Ga", "Ga", "Ga", "Ga", "Ga", "As", "As", "As", "As", "As", "Ga", "Ga", "Ga", "Ga", "Ga", "As", "As", "As", "As", "As", "Ga", "Ga", "Ga", "Ga", "Ga", "As", "As", "As", "As", "As", "Ga", "Ga", "Ga", "Ga", "Ga", "As", "As", "As", "As", "As", "Zn", "Zn", "Zn", "Zn", "Zn", "Zn", "Zn", "Zn", "Au", "Au", "Au", "Au", "Au", "Au", "Au", "Au", "Zn", "Zn", "Zn", "Zn", "Zn", "Zn", "Zn", "Zn", "Au", "Au", "Au", "Au", "Au", "Au", "Au", "Au", "Zn", "Zn", "Zn", "Zn", "Zn", "Zn", "Zn", "Zn", "Au", "Au", "Au", "Au", "Au", "Au", "Au", "Au"], "cartesian_positions_angstrom": [[-1.468, 3.821, -16.745], [-5.642, 5.352, -16.482], [-2.618, 6.436, -16.607], [-0.505, 10.508, -16.475], [-3.677, 9.464, -16.561], [3.581, 8.546, -16.392], [0.481, 7.815, -16.3], [1.479, 4.748, -16.637], [-4.777, 7.463, -15.111], [0.39, 2.809, -15.134], [-2.535, 11.285, -14.892], [2.612, 6.272, -14.764], [-1.899, 8.286, -14.753], [-0.336, 5.745, -14.908], [1.961, 8.876, -14.357], [-2.233, 3.596, -14.247], [-5.852, 5.469, -13.702], [-0.363, 10.191, -13.909], [-2.964, 5.978, -13.944], [3.964, 7.962, -12.815], [-0.038, 7.841, -12.865], [-3.866, 8.18, -12.781], [-0.036, 4.01, -12.762], [-3.91, 4.049, -12.298], [0.044, 1.972, -11.471], [-4.02, 10.06, -11.375], [0.027, 5.977, -11.389], [-0.047, 9.881, -11.317], [-4.016, 6.176, -11.293], [-1.952, 1.976, -9.978], [2.016, 6.004, -9.948], [-2.062, 10.012, -9.909], [-6.084, 6.039, -9.898], [-1.942, 6.013, -9.915], [-1.995, 3.984, -8.537], [2.019, 8.011, -8.525], [1.994, 4.025, -8.493], [-6.009, 4.01, -8.514], [-2.008, 8.013, -8.49], [-4.0, 4.001, -7.104], [-8.015, 4.009, -7.094], [0.014, 8.027, -7.096], [-0.009, 4.012, -7.085], [-4.014, 8.005, -7.08], [-4.007, 2.004, -5.669], [-4.008, 6.0, -5.668], [-4.009, 10.021, -5.67], [-0.002, 2.003, -5.668], [-0.002, 6.02, -5.67], [2.005, 6.015, -4.253], [-2.005, 2.005, -4.253], [-2.005, 6.015, -4.253], [-2.005, 10.024, -4.253], [-6.015, 6.015, -4.253], [2.005, 8.019, -2.835], [-2.005, 4.01, -2.835], [-2.005, 8.019, -2.835], [-6.015, 4.01, -2.835], [2.005, 4.01, -2.835], [-4.01, 8.019, -1.418], [4.01, 8.019, -1.418], [0.0, 4.01, -1.418], [0.0, 8.019, -1.418], [-4.01, 4.01, -1.418], [-4.01, 10.024, 0.0], [0.0, 2.005, 0.0], [0.0, 6.015, 0.0], [-4.01, 2.005, 0.0], [-4.01, 6.015, 0.0], [-2.005, 6.015, 1.418], [-2.005, 10.024, 1.418], [-6.015, 6.015, 1.418], [2.005, 6.015, 1.418], [-2.005, 2.005, 1.418], [-2.005, 8.019, 2.835], [-6.015, 4.01, 2.835], [2.005, 4.01, 2.835], [2.005, 8.019, 2.835], [-2.005, 4.01, 2.835], [0.0, 4.01, 4.253], [0.0, 8.019, 4.253], [-4.01, 4.01, 4.253], [-4.01, 8.019, 4.253], [0.0, 0.0, 4.253], [0.003, 6.016, 5.671], [-4.023, 2.004, 5.668], [-4.009, 6.014, 5.668], [-4.008, 10.021, 5.668], [-0.001, 2.005, 5.669], [-2.019, 2.017, 7.079], [2.014, 6.01, 7.092], [-6.013, 6.012, 7.091], [-2.014, 10.02, 7.105], [-2.004, 6.022, 7.092], [2.016, 8.032, 8.484], [1.99, 3.999, 8.512], [-1.996, 4.018, 8.506], [-6.014, 4.008, 8.518], [-2.033, 8.014, 8.532], [0.011, 7.961, 9.89], [-0.003, 0.08, 9.926], [-3.995, 4.083, 9.919], [-0.007, 3.984, 9.95], [-4.052, 7.962, 9.965], [-3.823, 1.993, 11.283], [-4.179, 10.074, 11.298], [-0.023, 5.987, 11.355], [0.071, 2.027, 11.42], [-4.081, 5.993, 11.472], [-1.98, 9.864, 12.203], [-2.027, 6.076, 12.679], [-1.823, 1.867, 12.818], [1.816, 6.029, 12.874], [-6.042, 6.14, 12.924], [-0.048, 8.964, 13.88], [-3.793, 10.467, 13.862], [-4.834, 3.593, 13.865], [-2.462, 8.236, 14.183], [-5.213, 8.19, 14.509], [-0.338, 6.39, 14.719], [2.217, 7.896, 14.789], [0.169, 3.502, 14.833], [-6.896, 4.652, 14.952], [-3.566, 5.65, 15.0], [-2.634, 2.848, 15.095], [-1.522, 4.825, 16.492], [1.448, 5.629, 16.413], [-0.687, 1.711, 16.579], [-5.74, 6.517, 16.537], [-3.914, 10.536, 16.446], [0.318, 8.888, 16.58], [-4.692, 3.667, 16.598], [-2.804, 7.567, 16.659], [0.389, 3.784, 18.136], [-6.79, 4.458, 18.016], [-3.686, 5.606, 18.214], [-2.509, 2.891, 18.157], [2.259, 7.699, 18.02], [-4.807, 8.564, 18.111], [-1.856, 9.65, 17.867], [-0.588, 6.811, 18.005], [1.336, 5.782, 19.707], [-5.787, 6.455, 19.601], [-2.692, 7.668, 19.648], [-1.559, 4.898, 19.705], [-0.599, 1.676, 19.555], [-3.812, 10.549, 19.671], [-4.741, 3.51, 19.597], [0.276, 8.944, 19.508], [0.328, 3.602, 21.166], [-6.743, 4.479, 21.192], [-3.802, 5.537, 21.242], [-2.598, 2.715, 21.296], [2.283, 7.921, 21.139], [-4.809, 8.484, 21.147], [-1.741, 9.646, 21.273], [-0.549, 6.991, 21.16]]}, "structure_relaxed_in_r2scan": {"lattice_angstrom": [[4.01, 8.019, 0.0], [-8.019, 4.01, 0.0], [-0.185, 1.119, 39.164]], "species": ["Zn", "Zn", "Zn", "Zn", "Zn", "Zn", "Zn", "Zn", "Au", "Au", "Au", "Au", "Au", "Au", "Au", "Au", "Zn", "Zn", "Zn", "Zn", "Zn", "Zn", "Zn", "Zn", "As", "As", "As", "As", "As", "Ga", "Ga", "Ga", "Ga", "Ga", "As", "As", "As", "As", "As", "Ga", "Ga", "Ga", "Ga", "Ga", "As", "As", "As", "As", "As", "Ga", "Ga", "Ga", "Ga", "Ga", "As", "As", "As", "As", "As", "Ga", "Ga", "Ga", "Ga", "Ga", "As", "As", "As", "As", "As", "Ga", "Ga", "Ga", "Ga", "Ga", "As", "As", "As", "As", "As", "Ga", "Ga", "Ga", "Ga", "Ga", "As", "As", "As", "As", "As", "Ga", "Ga", "Ga", "Ga", "Ga", "As", "As", "As", "As", "As", "Ga", "Ga", "Ga", "Ga", "Ga", "As", "As", "As", "As", "As", "Zn", "Zn", "Zn", "Zn", "Zn", "Zn", "Zn", "Zn", "Au", "Au", "Au", "Au", "Au", "Au", "Au", "Au", "Zn", "Zn", "Zn", "Zn", "Zn", "Zn", "Zn", "Zn", "Au", "Au", "Au", "Au", "Au", "Au", "Au", "Au", "Zn", "Zn", "Zn", "Zn", "Zn", "Zn", "Zn", "Zn", "Au", "Au", "Au", "Au", "Au", "Au", "Au", "Au"], "cartesian_positions_angstrom": [[-1.495, 3.806, -16.721], [-5.729, 5.372, -16.44], [-2.635, 6.414, -16.566], [-0.462, 10.414, -16.386], [-3.669, 9.373, -16.541], [3.617, 8.584, -16.369], [0.545, 7.801, -16.256], [1.54, 4.764, -16.649], [-4.794, 7.468, -15.063], [0.386, 2.865, -15.117], [-2.541, 11.224, -14.865], [2.589, 6.334, -14.836], [-1.869, 8.276, -14.747], [-0.369, 5.739, -14.911], [2.002, 8.925, -14.285], [-2.285, 3.626, -14.253], [-5.869, 5.416, -13.721], [-0.385, 10.184, -13.818], [-2.96, 6.016, -13.872], [4.039, 7.966, -12.806], [-0.043, 7.832, -12.855], [-3.791, 8.222, -12.769], [-0.082, 4.036, -12.757], [-3.926, 4.07, -12.28], [0.009, 1.992, -11.476], [-4.036, 10.08, -11.35], [0.031, 5.986, -11.364], [-0.056, 9.9, -11.281], [-3.992, 6.206, -11.285], [-1.959, 1.98, -9.977], [2.009, 5.999, -9.933], [-2.081, 10.005, -9.902], [-6.099, 6.052, -9.928], [-1.935, 6.012, -9.903], [-1.998, 3.982, -8.529], [2.01, 8.014, -8.521], [1.992, 4.019, -8.486], [-6.011, 4.022, -8.53], [-2.011, 8.01, -8.476], [-4.007, 4.007, -7.108], [-8.017, 4.013, -7.099], [0.011, 8.03, -7.088], [-0.012, 4.008, -7.081], [-4.018, 8.001, -7.074], [-4.009, 2.011, -5.672], [-4.01, 5.999, -5.668], [-4.009, 10.024, -5.676], [-0.001, 2.002, -5.669], [-0.001, 6.019, -5.672], [2.005, 6.015, -4.253], [-2.005, 2.005, -4.253], [-2.005, 6.015, -4.253], [-2.005, 10.024, -4.253], [-6.015, 6.015, -4.253], [2.005, 8.019, -2.835], [-2.005, 4.01, -2.835], [-2.005, 8.019, -2.835], [-6.015, 4.01, -2.835], [2.005, 4.01, -2.835], [-4.01, 8.019, -1.418], [4.01, 8.019, -1.418], [0.0, 4.01, -1.418], [0.0, 8.019, -1.418], [-4.01, 4.01, -1.418], [-4.01, 10.024, 0.0], [0.0, 2.005, 0.0], [0.0, 6.015, 0.0], [-4.01, 2.005, 0.0], [-4.01, 6.015, 0.0], [-2.005, 6.015, 1.418], [-2.005, 10.024, 1.418], [-6.015, 6.015, 1.418], [2.005, 6.015, 1.418], [-2.005, 2.005, 1.418], [-2.005, 8.019, 2.835], [-6.015, 4.01, 2.835], [2.005, 4.01, 2.835], [2.005, 8.019, 2.835], [-2.005, 4.01, 2.835], [0.0, 4.01, 4.253], [0.0, 8.019, 4.253], [-4.01, 4.01, 4.253], [-4.01, 8.019, 4.253], [0.0, 0.0, 4.253], [0.017, 6.014, 5.675], [-4.013, 2.004, 5.67], [-3.998, 6.012, 5.667], [-3.984, 10.021, 5.669], [0.008, 2.005, 5.677], [-2.012, 2.012, 7.084], [2.041, 5.998, 7.084], [-5.995, 6.004, 7.094], [-1.99, 10.014, 7.115], [-1.992, 6.012, 7.089], [2.049, 8.017, 8.471], [2.017, 3.993, 8.51], [-1.978, 4.015, 8.513], [-5.97, 4.004, 8.534], [-2.005, 8.0, 8.529], [0.049, 7.916, 9.876], [0.031, 0.085, 9.924], [-3.958, 4.082, 9.968], [0.019, 3.984, 9.95], [-4.019, 7.951, 9.964], [-3.772, 1.932, 11.238], [-4.127, 10.065, 11.255], [0.022, 5.966, 11.363], [0.127, 2.034, 11.411], [-4.022, 6.022, 11.492], [-1.928, 9.871, 12.177], [-1.968, 6.171, 12.706], [-1.772, 1.778, 12.777], [1.883, 6.091, 12.862], [-5.985, 6.143, 12.926], [-0.009, 8.935, 13.744], [-3.727, 10.584, 13.763], [-5.056, 3.386, 14.067], [-2.441, 8.32, 14.245], [-5.165, 8.263, 14.601], [-0.389, 6.488, 14.797], [2.244, 7.943, 14.735], [0.186, 3.611, 14.922], [-6.979, 4.795, 14.929], [-3.718, 5.594, 14.949], [-2.634, 2.854, 15.038], [-1.634, 4.844, 16.468], [1.426, 5.646, 16.41], [-0.74, 1.791, 16.595], [-5.799, 6.518, 16.578], [-3.978, 10.438, 16.34], [0.3, 8.89, 16.491], [-4.594, 3.645, 16.668], [-2.924, 7.475, 16.623], [0.33, 3.889, 18.141], [-6.823, 4.346, 17.896], [-3.76, 5.614, 18.268], [-2.511, 2.925, 18.243], [2.242, 7.74, 17.908], [-4.847, 8.56, 18.134], [-1.894, 9.61, 17.712], [-0.614, 6.813, 17.936], [1.351, 5.874, 19.668], [-5.906, 6.382, 19.545], [-2.692, 7.702, 19.582], [-1.647, 4.996, 19.704], [-0.521, 1.668, 19.483], [-3.803, 10.535, 19.654], [-4.812, 3.487, 19.584], [0.214, 8.936, 19.425], [0.277, 3.724, 21.08], [-6.758, 4.438, 21.237], [-3.924, 5.527, 21.28], [-2.602, 2.712, 21.241], [2.293, 7.977, 21.035], [-4.848, 8.413, 21.076], [-1.747, 9.624, 21.222], [-0.575, 7.012, 21.136]]}}, {"contact_face": "(100)", "contact_strains_percent": [-5.1, -5.1], "area_angstrom2": 80.4, "formula": "As45Au36Ga40Zn37", "electron_barrier_eV": 1.05, "hole_barrier_eV": 0.17, "interface_energy_J_per_m2": 0.78, "k_mesh": [4, 4, 1], "largest_force_eV_per_angstrom": 0.029, "relaxation_settled": true, "thickest_mixed_layer_angstrom": 0.0, "contact_atoms": 73, "contact_atoms_over_3.6_angstrom_from_the_semiconductors": 59, "structure_from_the_learned_potential": {"lattice_angstrom": [[4.01, 8.019, 0.0], [-8.019, 4.01, 0.0], [1.993, -3.373, 39.821]], "species": ["Au", "Au", "Au", "Au", "Au", "Au", "Au", "Au", "Au", "Zn", "Zn", "Zn", "Zn", "Zn", "As", "As", "As", "As", "As", "Ga", "Ga", "Ga", "Ga", "Ga", "As", "As", "As", "As", "As", "Ga", "Ga", "Ga", "Ga", "Ga", "As", "As", "As", "As", "As", "Ga", "Ga", "Ga", "Ga", "Ga", "As", "As", "As", "As", "As", "Ga", "Ga", "Ga", "Ga", "Ga", "As", "As", "As", "As", "As", "Ga", "Ga", "Ga", "Ga", "Ga", "As", "As", "As", "As", "As", "Ga", "Ga", "Ga", "Ga", "Ga", "As", "As", "As", "As", "As", "Ga", "Ga", "Ga", "Ga", "Ga", "As", "As", "As", "As", "As", "Ga", "Ga", "Ga", "Ga", "Ga", "As", "As", "As", "As", "As", "Zn", "Zn", "Zn", "Zn", "Zn", "Au", "Au", "Au", "Au", "Au", "Au", "Au", "Au", "Au", "Zn", "Zn", "Zn", "Zn", "Zn", "Zn", "Zn", "Zn", "Zn", "Au", "Au", "Au", "Au", "Au", "Au", "Au", "Au", "Au", "Zn", "Zn", "Zn", "Zn", "Zn", "Zn", "Zn", "Zn", "Zn", "Au", "Au", "Au", "Au", "Au", "Au", "Au", "Au", "Au", "Zn", "Zn", "Zn", "Zn", "Zn", "Zn", "Zn", "Zn", "Zn"], "cartesian_positions_angstrom": [[-0.697, 3.35, -14.891], [-7.31, 3.373, -14.89], [-4.7, 8.705, -14.885], [-3.282, 4.719, -14.861], [0.664, 5.969, -14.551], [-4.655, 2.077, -14.546], [-6.01, 6.042, -14.835], [-2.041, 7.434, -14.557], [-1.952, 0.611, -14.559], [0.004, 8.021, -12.844], [-3.835, 7.963, -12.594], [-4.043, 3.925, -12.559], [3.827, 8.055, -12.585], [0.035, 4.081, -12.564], [-4.008, 10.012, -11.386], [0.03, 6.102, -11.357], [-0.017, 9.924, -11.349], [-4.013, 5.966, -11.352], [0.012, 2.039, -11.354], [-2.027, 10.016, -9.936], [2.034, 6.014, -9.935], [-2.002, 6.003, -9.941], [-1.993, 2.011, -9.936], [-6.012, 6.011, -9.913], [-6.012, 8.021, -8.506], [-2.011, 8.01, -8.513], [-6.012, 3.999, -8.508], [-2.001, 4.008, -8.51], [2.018, 8.02, -8.513], [0.003, 8.019, -7.106], [-4.007, 4.009, -7.096], [-4.009, 8.016, -7.093], [-8.015, 4.008, -7.092], [0.003, 4.007, -7.094], [-4.009, 2.002, -5.67], [-4.01, 6.011, -5.665], [-4.009, 10.021, -5.665], [0.001, 2.001, -5.665], [-0.0, 6.016, -5.67], [2.005, 6.015, -4.253], [-2.005, 2.005, -4.253], [-2.005, 6.015, -4.253], [-2.005, 10.024, -4.253], [-6.015, 6.015, -4.253], [2.005, 8.019, -2.835], [-2.005, 4.01, -2.835], [-2.005, 8.019, -2.835], [-6.015, 4.01, -2.835], [2.005, 4.01, -2.835], [-4.01, 8.019, -1.418], [4.01, 8.019, -1.418], [0.0, 4.01, -1.418], [0.0, 8.019, -1.418], [-4.01, 4.01, -1.418], [-4.01, 10.024, 0.0], [0.0, 2.005, 0.0], [0.0, 6.015, 0.0], [-4.01, 2.005, 0.0], [-4.01, 6.015, 0.0], [-2.005, 6.015, 1.418], [-2.005, 10.024, 1.418], [-6.015, 6.015, 1.418], [2.005, 6.015, 1.418], [-2.005, 2.005, 1.418], [-2.005, 8.019, 2.835], [-6.015, 4.01, 2.835], [2.005, 4.01, 2.835], [2.005, 8.019, 2.835], [-2.005, 4.01, 2.835], [0.0, 4.01, 4.253], [0.0, 8.019, 4.253], [-4.01, 4.01, 4.253], [-4.01, 8.019, 4.253], [0.0, 0.0, 4.253], [-0.0, 6.013, 5.666], [-4.013, 2.003, 5.67], [-4.011, 6.014, 5.666], [-4.009, 10.024, 5.669], [-0.002, 2.005, 5.666], [-6.018, 6.015, 7.094], [-2.005, 6.016, 7.094], [2.003, 6.016, 7.095], [-2.006, 2.007, 7.096], [-2.007, 10.024, 7.107], [-2.004, 8.012, 8.517], [2.001, 8.021, 8.51], [-6.022, 4.016, 8.515], [-2.015, 4.011, 8.508], [-6.013, 8.02, 8.505], [-0.003, 4.015, 9.914], [0.006, 8.018, 9.943], [3.996, 8.026, 9.939], [-4.015, 4.039, 9.938], [-4.014, 7.996, 9.936], [-0.042, 2.014, 11.35], [0.031, 6.009, 11.356], [-0.1, 10.051, 11.36], [-3.927, 10.001, 11.357], [-4.02, 6.016, 11.389], [-2.082, 2.035, 12.559], [2.07, 5.986, 12.566], [-1.97, 6.215, 12.588], [-6.069, 5.814, 12.597], [-2.018, 10.018, 12.847], [-1.421, 7.964, 14.566], [-6.618, 4.05, 14.564], [-3.954, 2.657, 14.52], [-4.081, 9.351, 14.538], [-0.002, 4.001, 14.843], [1.307, 6.72, 14.877], [-1.315, 1.277, 14.865], [-5.361, 6.704, 14.886], [-2.662, 5.311, 14.877], [0.674, 1.966, 16.448], [-4.689, 4.542, 16.374], [-2.065, 3.285, 16.427], [3.47, 7.262, 16.366], [-2.003, 10.018, 16.287], [0.527, 8.767, 16.358], [2.048, 4.71, 16.448], [-3.334, 7.454, 16.394], [-0.685, 6.037, 16.452], [-6.641, 3.964, 18.114], [-4.015, 2.646, 18.287], [-1.371, 1.299, 18.093], [-4.003, 9.359, 18.256], [-1.367, 8.054, 18.124], [1.348, 6.707, 18.116], [-5.339, 6.66, 18.142], [-2.704, 5.326, 18.115], [-0.016, 3.996, 18.214], [0.633, 1.942, 19.879], [-4.697, 4.693, 19.923], [-1.968, 3.335, 19.923], [3.369, 7.396, 19.904], [-2.04, 10.015, 19.978], [0.673, 8.634, 19.913], [1.984, 4.677, 19.859], [-3.303, 7.309, 19.91], [-0.707, 6.046, 19.875], [-6.723, 4.024, 21.739], [-3.998, 2.661, 21.572], [-1.323, 1.315, 21.704], [-4.056, 9.311, 21.648], [-1.334, 7.984, 21.72], [1.349, 6.658, 21.593], [-5.38, 6.688, 21.57], [-2.666, 5.344, 21.699], [0.018, 4.036, 21.647], [0.724, 2.143, 23.444], [-4.708, 4.709, 23.368], [-1.973, 3.34, 23.379], [3.268, 7.199, 23.457], [-2.042, 10.0, 23.364], [0.714, 8.649, 23.391], [2.004, 4.663, 23.514], [-3.46, 7.366, 23.426], [-0.551, 5.972, 23.445]]}, "structure_relaxed_in_r2scan": {"lattice_angstrom": [[4.01, 8.019, 0.0], [-8.019, 4.01, 0.0], [1.996, -3.366, 39.758]], "species": ["Au", "Au", "Au", "Au", "Au", "Au", "Au", "Au", "Au", "Zn", "Zn", "Zn", "Zn", "Zn", "As", "As", "As", "As", "As", "Ga", "Ga", "Ga", "Ga", "Ga", "As", "As", "As", "As", "As", "Ga", "Ga", "Ga", "Ga", "Ga", "As", "As", "As", "As", "As", "Ga", "Ga", "Ga", "Ga", "Ga", "As", "As", "As", "As", "As", "Ga", "Ga", "Ga", "Ga", "Ga", "As", "As", "As", "As", "As", "Ga", "Ga", "Ga", "Ga", "Ga", "As", "As", "As", "As", "As", "Ga", "Ga", "Ga", "Ga", "Ga", "As", "As", "As", "As", "As", "Ga", "Ga", "Ga", "Ga", "Ga", "As", "As", "As", "As", "As", "Ga", "Ga", "Ga", "Ga", "Ga", "As", "As", "As", "As", "As", "Zn", "Zn", "Zn", "Zn", "Zn", "Au", "Au", "Au", "Au", "Au", "Au", "Au", "Au", "Au", "Zn", "Zn", "Zn", "Zn", "Zn", "Zn", "Zn", "Zn", "Zn", "Au", "Au", "Au", "Au", "Au", "Au", "Au", "Au", "Au", "Zn", "Zn", "Zn", "Zn", "Zn", "Zn", "Zn", "Zn", "Zn", "Au", "Au", "Au", "Au", "Au", "Au", "Au", "Au", "Au", "Zn", "Zn", "Zn", "Zn", "Zn", "Zn", "Zn", "Zn", "Zn"], "cartesian_positions_angstrom": [[-0.713, 3.344, -14.85], [-7.329, 3.358, -14.869], [-4.685, 8.709, -14.865], [-3.274, 4.709, -14.841], [0.652, 5.969, -14.523], [-4.65, 2.07, -14.52], [-6.013, 6.031, -14.785], [-2.04, 7.429, -14.603], [-1.954, 0.617, -14.594], [0.017, 8.023, -12.85], [-3.801, 7.966, -12.591], [-4.056, 3.921, -12.551], [3.791, 8.062, -12.591], [0.052, 4.093, -12.546], [-4.01, 10.021, -11.378], [0.028, 6.119, -11.34], [-0.023, 9.919, -11.336], [-4.007, 5.969, -11.349], [0.004, 2.041, -11.35], [-2.039, 10.009, -9.928], [2.041, 6.022, -9.926], [-2.01, 6.003, -9.93], [-1.99, 2.014, -9.93], [-6.013, 6.012, -9.914], [-6.014, 8.024, -8.508], [-2.013, 8.009, -8.505], [-6.011, 3.999, -8.509], [-2.003, 4.008, -8.505], [2.017, 8.025, -8.506], [0.002, 8.018, -7.098], [-4.01, 4.012, -7.089], [-4.012, 8.016, -7.085], [-8.014, 4.01, -7.086], [0.004, 4.005, -7.088], [-4.009, 2.003, -5.674], [-4.012, 6.014, -5.668], [-4.01, 10.023, -5.669], [0.002, 2.004, -5.668], [-0.0, 6.014, -5.674], [2.005, 6.015, -4.253], [-2.005, 2.005, -4.253], [-2.005, 6.015, -4.253], [-2.005, 10.024, -4.253], [-6.015, 6.015, -4.253], [2.005, 8.019, -2.835], [-2.005, 4.01, -2.835], [-2.005, 8.019, -2.835], [-6.015, 4.01, -2.835], [2.005, 4.01, -2.835], [-4.01, 8.019, -1.418], [4.01, 8.019, -1.418], [0.0, 4.01, -1.418], [0.0, 8.019, -1.418], [-4.01, 4.01, -1.418], [-4.01, 10.024, 0.0], [0.0, 2.005, 0.0], [0.0, 6.015, 0.0], [-4.01, 2.005, 0.0], [-4.01, 6.015, 0.0], [-2.005, 6.015, 1.418], [-2.005, 10.024, 1.418], [-6.015, 6.015, 1.418], [2.005, 6.015, 1.418], [-2.005, 2.005, 1.418], [-2.005, 8.019, 2.835], [-6.015, 4.01, 2.835], [2.005, 4.01, 2.835], [2.005, 8.019, 2.835], [-2.005, 4.01, 2.835], [0.0, 4.01, 4.253], [0.0, 8.019, 4.253], [-4.01, 4.01, 4.253], [-4.01, 8.019, 4.253], [0.0, 0.0, 4.253], [-0.002, 6.012, 5.67], [-4.012, 2.004, 5.676], [-4.011, 6.015, 5.672], [-4.01, 10.025, 5.677], [-0.002, 2.007, 5.67], [-6.018, 6.018, 7.089], [-2.004, 6.012, 7.091], [1.999, 6.014, 7.092], [-2.004, 2.009, 7.093], [-2.006, 10.024, 7.103], [-1.999, 8.011, 8.515], [2.001, 8.021, 8.512], [-6.024, 4.02, 8.513], [-2.016, 4.01, 8.516], [-6.01, 8.021, 8.512], [-0.002, 4.012, 9.92], [0.009, 8.01, 9.943], [3.996, 8.028, 9.936], [-4.024, 4.047, 9.939], [-4.005, 7.985, 9.933], [-0.045, 2.007, 11.354], [0.036, 6.013, 11.361], [-0.11, 10.055, 11.357], [-3.915, 9.996, 11.346], [-4.016, 6.017, 11.391], [-2.089, 2.058, 12.563], [2.085, 5.963, 12.565], [-1.962, 6.237, 12.605], [-6.071, 5.799, 12.604], [-2.02, 10.024, 12.86], [-1.409, 7.968, 14.627], [-6.626, 4.044, 14.624], [-3.965, 2.642, 14.527], [-4.069, 9.359, 14.545], [-0.006, 4.01, 14.812], [1.313, 6.728, 14.867], [-1.322, 1.27, 14.863], [-5.352, 6.691, 14.882], [-2.671, 5.322, 14.883], [0.654, 1.981, 16.458], [-4.67, 4.553, 16.404], [-2.056, 3.29, 16.435], [3.459, 7.278, 16.391], [-2.003, 10.016, 16.331], [0.539, 8.749, 16.392], [2.036, 4.708, 16.446], [-3.349, 7.445, 16.414], [-0.663, 6.028, 16.47], [-6.647, 3.976, 18.125], [-4.016, 2.649, 18.241], [-1.361, 1.309, 18.119], [-3.997, 9.362, 18.194], [-1.37, 8.043, 18.137], [1.352, 6.706, 18.122], [-5.344, 6.662, 18.129], [-2.686, 5.331, 18.136], [-0.012, 3.999, 18.2], [0.649, 1.96, 19.866], [-4.693, 4.692, 19.901], [-1.978, 3.331, 19.915], [3.359, 7.365, 19.89], [-2.039, 10.008, 19.957], [0.672, 8.646, 19.899], [2.002, 4.68, 19.849], [-3.322, 7.324, 19.896], [-0.696, 6.042, 19.869], [-6.715, 4.023, 21.671], [-4.005, 2.666, 21.576], [-1.313, 1.316, 21.662], [-4.035, 9.313, 21.652], [-1.34, 7.993, 21.677], [1.353, 6.663, 21.589], [-5.379, 6.687, 21.577], [-2.664, 5.345, 21.652], [0.008, 4.036, 21.626], [0.724, 2.128, 23.386], [-4.712, 4.704, 23.335], [-1.994, 3.322, 23.327], [3.276, 7.212, 23.398], [-2.025, 10.028, 23.321], [0.708, 8.648, 23.349], [2.005, 4.667, 23.452], [-3.463, 7.339, 23.372], [-0.554, 6.002, 23.378]]}}, {"contact_face": "(110)", "contact_strains_percent": [0.7, -5.1], "area_angstrom2": 80.4, "formula": "As45Au28Ga40Zn32", "electron_barrier_eV": 1.03, "hole_barrier_eV": 0.2, "interface_energy_J_per_m2": 0.77, "k_mesh": [4, 4, 1], "largest_force_eV_per_angstrom": 0.054, "relaxation_settled": true, "thickest_mixed_layer_angstrom": 0.0, "contact_atoms": 60, "contact_atoms_over_3.6_angstrom_from_the_semiconductors": 46, "structure_from_the_learned_potential": {"lattice_angstrom": [[4.01, 8.019, 0.0], [-8.019, 4.01, 0.0], [3.312, -2.634, 37.043]], "species": ["Zn", "Zn", "Zn", "Au", "Zn", "Au", "Zn", "Zn", "Au", "Au", "Au", "Au", "Au", "Au", "Zn", "Zn", "Zn", "Zn", "As", "As", "As", "As", "As", "Ga", "Ga", "Ga", "Ga", "Ga", "As", "As", "As", "As", "As", "Ga", "Ga", "Ga", "Ga", "Ga", "As", "As", "As", "As", "As", "Ga", "Ga", "Ga", "Ga", "Ga", "As", "As", "As", "As", "As", "Ga", "Ga", "Ga", "Ga", "Ga", "As", "As", "As", "As", "As", "Ga", "Ga", "Ga", "Ga", "Ga", "As", "As", "As", "As", "As", "Ga", "Ga", "Ga", "Ga", "Ga", "As", "As", "As", "As", "As", "Ga", "Ga", "Ga", "Ga", "Ga", "As", "As", "As", "As", "As", "Ga", "Ga", "Ga", "Ga", "Ga", "As", "As", "As", "As", "As", "Zn", "Zn", "Zn", "Zn", "Au", "Au", "Au", "Au", "Au", "Au", "Au", "Au", "Zn", "Zn", "Zn", "Zn", "Zn", "Zn", "Au", "Zn", "Au", "Zn", "Au", "Zn", "Au", "Zn", "Au", "Zn", "Au", "Zn", "Au", "Zn", "Au", "Zn", "Au", "Zn", "Au", "Zn", "Au", "Zn", "Au", "Zn"], "cartesian_positions_angstrom": [[-0.095, 0.748, -15.254], [-3.175, 2.055, -15.196], [-3.737, 7.312, -15.193], [-0.597, 3.478, -15.017], [-0.986, 6.075, -14.927], [-3.256, 4.705, -15.019], [-5.659, 3.365, -15.031], [1.777, 4.625, -14.939], [1.383, 7.314, -14.925], [-1.441, 8.643, -14.86], [-3.975, 10.121, -14.724], [-5.924, 5.833, -14.107], [-1.687, 1.453, -13.258], [-4.598, 8.024, -12.876], [0.016, 8.024, -12.72], [-7.536, 3.979, -12.713], [-4.163, 4.102, -12.631], [0.374, 3.908, -12.609], [0.038, 5.993, -11.448], [-3.98, 9.995, -11.419], [-4.04, 2.032, -11.401], [-4.018, 6.111, -11.339], [0.039, 1.945, -11.25], [2.014, 6.065, -9.992], [-1.949, 6.03, -9.982], [-2.019, 9.952, -9.94], [-2.051, 2.012, -9.905], [-5.929, 5.974, -9.834], [-2.008, 4.034, -8.526], [2.006, 4.041, -8.53], [1.995, 8.022, -8.506], [-1.985, 7.988, -8.498], [-6.013, 3.946, -8.486], [0.002, 4.02, -7.11], [-4.014, 8.018, -7.105], [4.0, 8.019, -7.089], [-4.0, 4.004, -7.088], [0.008, 8.011, -7.079], [-4.004, 2.0, -5.662], [-4.013, 6.014, -5.67], [-4.01, 10.019, -5.668], [0.0, 2.013, -5.675], [-0.001, 6.008, -5.661], [2.005, 6.015, -4.253], [-2.005, 2.005, -4.253], [-2.005, 6.015, -4.253], [-2.005, 10.024, -4.253], [-6.015, 6.015, -4.253], [2.005, 8.019, -2.835], [-2.005, 4.01, -2.835], [-2.005, 8.019, -2.835], [-6.015, 4.01, -2.835], [2.005, 4.01, -2.835], [-4.01, 8.019, -1.418], [4.01, 8.019, -1.418], [0.0, 4.01, -1.418], [0.0, 8.019, -1.418], [-4.01, 4.01, -1.418], [-4.01, 10.024, 0.0], [0.0, 2.005, 0.0], [0.0, 6.015, 0.0], [-4.01, 2.005, 0.0], [-4.01, 6.015, 0.0], [-2.005, 6.015, 1.418], [-2.005, 10.024, 1.418], [-6.015, 6.015, 1.418], [2.005, 6.015, 1.418], [-2.005, 2.005, 1.418], [-2.005, 8.019, 2.835], [-6.015, 4.01, 2.835], [2.005, 4.01, 2.835], [2.005, 8.019, 2.835], [-2.005, 4.01, 2.835], [0.0, 4.01, 4.253], [0.0, 8.019, 4.253], [-4.01, 4.01, 4.253], [-4.01, 8.019, 4.253], [0.0, 0.0, 4.253], [0.001, 6.018, 5.67], [-4.007, 2.004, 5.672], [-4.013, 6.011, 5.669], [-4.017, 10.02, 5.66], [0.004, 2.009, 5.662], [-2.017, 10.022, 7.084], [-2.006, 6.023, 7.095], [-1.994, 2.006, 7.095], [-6.019, 6.02, 7.101], [2.005, 6.02, 7.103], [-2.033, 8.025, 8.501], [-6.044, 4.003, 8.5], [2.061, 8.024, 8.506], [-2.017, 4.014, 8.514], [1.989, 4.012, 8.524], [0.019, 8.031, 9.834], [-4.05, 4.02, 9.901], [-0.023, 3.913, 9.954], [-4.033, 8.046, 9.962], [-3.979, 12.012, 10.015], [0.11, 6.025, 11.264], [-3.96, 1.992, 11.286], [-4.13, 6.007, 11.333], [-4.028, 10.008, 11.454], [0.004, 1.984, 11.484], [-2.057, 5.922, 12.398], [-1.936, 9.902, 12.614], [-2.038, 1.731, 12.726], [-6.024, 6.316, 12.801], [1.999, 6.178, 12.979], [-0.459, 7.703, 13.358], [1.02, 4.075, 14.746], [3.057, 8.219, 14.754], [-4.392, 6.864, 14.868], [-1.731, 5.418, 14.946], [0.45, 9.769, 14.963], [-2.307, 10.946, 14.967], [-4.604, 9.534, 15.078], [-4.065, 4.281, 15.026], [-1.226, 2.845, 15.151], [-2.15, 8.249, 15.166], [-6.72, 5.509, 15.267], [0.811, 6.689, 15.352], [2.022, 6.106, 17.646], [-3.723, 11.52, 17.235], [-0.042, 2.153, 17.563], [-5.679, 7.453, 17.304], [-0.694, 7.453, 17.468], [1.704, 8.755, 17.164], [-2.675, 3.482, 17.454], [-0.282, 4.79, 17.179], [-3.361, 8.847, 17.513], [-1.019, 10.124, 17.234], [-5.332, 4.76, 17.512], [-3.055, 6.176, 17.237], [0.993, 4.12, 19.63], [-4.658, 9.47, 19.89], [2.973, 8.162, 19.598], [-6.652, 5.468, 19.751], [-1.688, 5.462, 19.554], [0.598, 6.828, 19.926], [0.373, 9.468, 19.464], [-1.418, 2.833, 19.896], [-4.294, 6.809, 19.697], [-1.942, 8.134, 19.876], [-2.319, 10.826, 19.647], [-3.94, 4.098, 19.859]]}, "structure_relaxed_in_r2scan": {"lattice_angstrom": [[4.01, 8.019, 0.0], [-8.019, 4.01, 0.0], [3.331, -2.563, 36.956]], "species": ["Zn", "Zn", "Zn", "Au", "Zn", "Au", "Zn", "Zn", "Au", "Au", "Au", "Au", "Au", "Au", "Zn", "Zn", "Zn", "Zn", "As", "As", "As", "As", "As", "Ga", "Ga", "Ga", "Ga", "Ga", "As", "As", "As", "As", "As", "Ga", "Ga", "Ga", "Ga", "Ga", "As", "As", "As", "As", "As", "Ga", "Ga", "Ga", "Ga", "Ga", "As", "As", "As", "As", "As", "Ga", "Ga", "Ga", "Ga", "Ga", "As", "As", "As", "As", "As", "Ga", "Ga", "Ga", "Ga", "Ga", "As", "As", "As", "As", "As", "Ga", "Ga", "Ga", "Ga", "Ga", "As", "As", "As", "As", "As", "Ga", "Ga", "Ga", "Ga", "Ga", "As", "As", "As", "As", "As", "Ga", "Ga", "Ga", "Ga", "Ga", "As", "As", "As", "As", "As", "Zn", "Zn", "Zn", "Zn", "Au", "Au", "Au", "Au", "Au", "Au", "Au", "Au", "Zn", "Zn", "Zn", "Zn", "Zn", "Zn", "Au", "Zn", "Au", "Zn", "Au", "Zn", "Au", "Zn", "Au", "Zn", "Au", "Zn", "Au", "Zn", "Au", "Zn", "Au", "Zn", "Au", "Zn", "Au", "Zn", "Au", "Zn"], "cartesian_positions_angstrom": [[-0.152, 0.729, -15.218], [-3.133, 2.034, -15.18], [-3.731, 7.295, -15.154], [-0.591, 3.456, -14.996], [-1.0, 6.067, -14.906], [-3.253, 4.68, -14.998], [-5.686, 3.357, -14.993], [1.796, 4.589, -14.96], [1.401, 7.313, -14.932], [-1.431, 8.649, -14.885], [-3.986, 10.087, -14.71], [-5.935, 5.856, -14.168], [-1.701, 1.409, -13.204], [-4.637, 8.047, -12.84], [0.008, 8.03, -12.759], [-7.51, 3.978, -12.732], [-4.232, 4.12, -12.631], [0.413, 3.922, -12.614], [0.03, 6.009, -11.448], [-3.982, 10.029, -11.384], [-4.031, 2.041, -11.414], [-4.02, 6.11, -11.321], [0.023, 1.963, -11.26], [2.006, 6.069, -9.985], [-1.954, 6.036, -9.98], [-2.012, 9.954, -9.936], [-2.051, 2.027, -9.902], [-5.936, 5.983, -9.831], [-2.012, 4.044, -8.518], [1.998, 4.048, -8.527], [1.991, 8.028, -8.503], [-1.979, 7.991, -8.493], [-6.012, 3.952, -8.491], [-0.001, 4.021, -7.101], [-4.014, 8.018, -7.104], [4.002, 8.019, -7.089], [-4.005, 4.006, -7.082], [0.007, 8.014, -7.069], [-4.004, 2.004, -5.663], [-4.013, 6.018, -5.674], [-4.011, 10.021, -5.675], [0.0, 2.011, -5.679], [0.001, 6.01, -5.662], [2.005, 6.015, -4.253], [-2.005, 2.005, -4.253], [-2.005, 6.015, -4.253], [-2.005, 10.024, -4.253], [-6.015, 6.015, -4.253], [2.005, 8.019, -2.835], [-2.005, 4.01, -2.835], [-2.005, 8.019, -2.835], [-6.015, 4.01, -2.835], [2.005, 4.01, -2.835], [-4.01, 8.019, -1.418], [4.01, 8.019, -1.418], [0.0, 4.01, -1.418], [0.0, 8.019, -1.418], [-4.01, 4.01, -1.418], [-4.01, 10.024, 0.0], [0.0, 2.005, 0.0], [0.0, 6.015, 0.0], [-4.01, 2.005, 0.0], [-4.01, 6.015, 0.0], [-2.005, 6.015, 1.418], [-2.005, 10.024, 1.418], [-6.015, 6.015, 1.418], [2.005, 6.015, 1.418], [-2.005, 2.005, 1.418], [-2.005, 8.019, 2.835], [-6.015, 4.01, 2.835], [2.005, 4.01, 2.835], [2.005, 8.019, 2.835], [-2.005, 4.01, 2.835], [0.0, 4.01, 4.253], [0.0, 8.019, 4.253], [-4.01, 4.01, 4.253], [-4.01, 8.019, 4.253], [0.0, 0.0, 4.253], [0.001, 6.018, 5.675], [-4.01, 2.005, 5.678], [-4.011, 6.01, 5.675], [-4.018, 10.018, 5.664], [0.004, 2.009, 5.666], [-2.02, 10.015, 7.085], [-2.005, 6.016, 7.097], [-1.994, 2.007, 7.092], [-6.017, 6.011, 7.097], [2.006, 6.013, 7.099], [-2.031, 8.02, 8.511], [-6.051, 3.993, 8.503], [2.066, 8.024, 8.502], [-2.01, 4.012, 8.523], [1.99, 4.003, 8.519], [0.03, 8.03, 9.84], [-4.051, 4.005, 9.896], [-0.012, 3.9, 9.96], [-4.038, 8.032, 9.965], [-3.988, 12.022, 10.021], [0.112, 6.022, 11.265], [-3.964, 1.98, 11.299], [-4.145, 5.987, 11.326], [-4.025, 10.009, 11.437], [0.006, 1.987, 11.502], [-2.075, 5.901, 12.399], [-1.95, 9.866, 12.639], [-2.049, 1.743, 12.754], [-6.006, 6.274, 12.842], [2.014, 6.183, 12.981], [-0.489, 7.688, 13.318], [1.043, 4.092, 14.753], [3.04, 8.232, 14.782], [-4.393, 6.848, 14.905], [-1.731, 5.479, 14.969], [0.457, 9.711, 14.977], [-2.264, 10.981, 14.968], [-4.566, 9.551, 15.044], [-4.015, 4.254, 15.058], [-1.236, 2.886, 15.164], [-2.112, 8.276, 15.181], [-6.726, 5.515, 15.278], [0.82, 6.699, 15.322], [2.008, 6.119, 17.624], [-3.721, 11.532, 17.201], [-0.048, 2.162, 17.564], [-5.692, 7.441, 17.323], [-0.674, 7.431, 17.425], [1.681, 8.77, 17.192], [-2.681, 3.493, 17.447], [-0.278, 4.775, 17.127], [-3.398, 8.847, 17.424], [-1.017, 10.107, 17.226], [-5.3, 4.77, 17.494], [-3.048, 6.199, 17.227], [0.988, 4.134, 19.607], [-4.644, 9.484, 19.822], [2.973, 8.17, 19.594], [-6.644, 5.462, 19.718], [-1.68, 5.456, 19.506], [0.587, 6.831, 19.883], [0.359, 9.452, 19.486], [-1.464, 2.84, 19.914], [-4.295, 6.814, 19.696], [-1.95, 8.138, 19.792], [-2.33, 10.828, 19.554], [-3.928, 4.079, 19.849]]}}], "notes_on_the_results": {"notes": ["in cells 1, 2 and 3 the two interfaces together are rich in the semiconductor's anions, as the search could choose among a face's endings and add atoms; a real contact with fewer to draw on could have another barrier", "the search could add or remove atoms at the chemical potentials given, as if from a reservoir, and the interface energy includes what that gained; had the two crystals been their only source, with pure elements left over, the same cells would give 1.11 J/m², or less if those elements reacted in turn", "the calculated gap is 0.2 to 0.4 eV narrower than the measured one"]}, "run_times": ["structure search with the learned potential PET-MAD, 3 runs (145 to 158 atoms): 450 to 1,141 s each on 16 vCPUs (AMD EPYC, Intel Xeon).", "r²SCAN relaxation in our DFT code, 3 runs (145 to 158 atoms): 372 to 519 s each on 16 vCPUs (AMD EPYC, Intel Xeon).", "r²SCAN single point in our DFT code (157 atoms): 872 s on 60 vCPUs (Intel Xeon).", "r²SCAN single point in our DFT code, 2 runs (145 to 158 atoms): 224 to 259 s each on 60 vCPUs (Intel Xeon)."]}